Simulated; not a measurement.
{"film": "amorphous SiO₂ of low density", "guest": "Pt", "method": "Plane-wave PAW DFT in our DFT code, at Γ, in fixed periodic cells with one added atom of the guest. Many starts were proposed by a learned potential, and r²SCAN found every structure here, with a cutoff of 330 eV, coarse grids and a held total spin. Energies are single points at those structures, with a free spin and the program's search for lower electronic states, in r²SCAN, r²SCAN+rVV10 and PBEsol at 570 eV, and in HSE06 and DD-PBE0 at 510 eV. (The cutoffs are smooth, and the program's warnings quote their upper ends, 10% higher.) Another method may prefer another site, spin or path than r²SCAN's. DD-PBE0 is PBE0 with 1/ε∞ of exact exchange, here 0.51. A full shell with a wide gap was tested for a magnetic state only in r²SCAN. There is no spin–orbit coupling, and no thermal or zero-point term. A cell's highest filled and lowest empty Kohn–Sham levels are given where they lie at the guest, shifted for its images, which can put them outside the gap.", "cells": "The film is modelled by 5 periodic cells, with no surface, which were chosen from 12 for a low energy and a wide gap. Each was built from chosen groups, with no dangling bond, by Wooten, Winer and Weaire's bond switching on our own rough springs, at a chosen 1.8 g/cm³, so its chemistry is assumed, and a deposited film has more defects. The learned potential PET-MAD-S 1.6 then relaxed each, with or without a brief anneal, and kept whichever of 60 or more local disturbances lowered it, and r²SCAN+rVV10 relaxed it to zero stress. This record uses 2 of them.", "check_against_measurements": "We found no measured energy of solution or charge level to check these against. Ten ions' bonds in silica, two silicate glasses and As₂Se₃ were a mean of 3.7% from those in X-ray absorption, and mostly too long, which missed our mark of 3%. The measured ions have compensating charges nearby, which these lack, and six are in a glass of another composition.", "known_errors": "Cells scatter by a median 0.14 eV, and in 10 trials another seed's first search moved the stablest energy by a mean of 0.15 eV (each about 6% of a typical one), and at worst by 0.65 eV. In cells four times as large, 9 energies at charge +1 moved by a mean of 0.02 eV (about 1%), 16 at +2 by 0.10 eV (2%), and 10 at higher charges by 0.25 eV (5%), and at worst by 0.53 eV. About a tenth of charged sites have a potential that is centred away from the guest, and can be further off. VASP's r²SCAN, at the same structures, differed from 21 energies of solution by a mean of 0.04 eV (1.5%). A search twice as hard found a site over 0.1 eV lower for 16 of 81 charges, and ended that much higher for 3. Real films have rarer and deeper sites, and other defects, than a few small cells do, and their density may differ.", "film_alone": {"atoms_in_a_cell": {"Si": 36, "O": 72}, "density_g_per_cm3": 1.97, "r²SCAN_permittivity_at_Γ_as_a_median_of_three_cells": {"static": 3.31, "optical": 1.98}, "gap_at_Γ_eV": {"r²SCAN": 6.48, "r²SCAN+rVV10": 6.36, "PBEsol": 5.73, "HSE06": 7.53, "DD-PBE0": 10.99}}, "definitions": "An energy of solution is that of moving one atom from its own crystal (fcc Pt, relaxed in each semilocal method on a dense mesh), or from the vacuum, to the lowest site found in a cell. Any electrons go to or from the middle of that method's gap. A real contact sets another Fermi level, and each eV higher adds the charge × 1 eV, so a negative energy needn't mean that the metal dissolves. A charge is the whole cell's, and needn't be the guest's oxidation state. Its images are corrected by Kumagai and Oba's scheme. Charges from −1 to +2 were tried. A learned potential relaxed over 100 starts in a cell, in its voids and its bonds, and at each charge r²SCAN relaxed the lowest few and some others. The guest replaces no atom, so a slow reaction with the film could end lower. A charge has values only if r²SCAN leaves no loose electron, hole or spin in the film in at least half of the cells, though the film's own bonds may take up or give a pair of electrons. A level under 0 or over the gap lies in a band. Two of the film's atoms count as bonded up to 0.33 Å over their covalent radii's sum, unless both are Si, Ge, B or P and they share two or more N, O or C neighbours. A bond is listed as broken or made only if their distance also changes by over 0.5 Å, and a metal's contacts with metals, Si or Ge aren't listed.", "stablest_charge_at_mid-gap": {"r²SCAN": "0", "r²SCAN+rVV10": "0", "PBEsol": "0", "HSE06": "0", "DD-PBE0": "+1"}, "its_mean_energy_of_solution_eV": {"from_its_crystal": {"r²SCAN": 3.37, "r²SCAN+rVV10": 3.44, "PBEsol": 3.5}, "from_the_free_atom": {"r²SCAN": -2.3, "r²SCAN+rVV10": -2.67, "PBEsol": -2.91, "HSE06": -1.59, "DD-PBE0": -1.29}}, "references'_moments_μB": {"the_free_atom": 2.0}, "mean_charge_levels_over_the_valence_edge_eV": {"r²SCAN": {"+2/+1": 0.81, "+1/0": 2.03, "0/−1": 5.06}, "r²SCAN+rVV10": {"+2/+1": 0.84, "+1/0": 2.04, "0/−1": 5.09}, "PBEsol": {"+2/+1": 0.94, "+1/0": 1.35, "0/−1": 4.9}, "HSE06": {"+2/+1": 1.65, "+1/0": 3.06, "0/−1": 5.99}, "DD-PBE0": {"+2/+1": 3.59, "+1/0": 5.71, "0/−1": 8.2}}, "methods_agree_on": {"the_stablest_charge": false, "the_sign_from_its_crystal": true, "the_sign_from_the_free_atom": true}, "by_charge": {"−1": {"mean_from_its_crystal_eV": {"r²SCAN": 5.19, "r²SCAN+rVV10": 5.35, "PBEsol": 5.53}, "mean_from_the_free_atom_eV": {"r²SCAN": -0.48, "r²SCAN+rVV10": -0.76, "PBEsol": -0.88, "HSE06": 0.64, "DD-PBE0": 1.63}, "r²SCAN_lowest_sites": {"cell 1": {"from_its_crystal_eV": 5.14, "charge_correction_in_that_eV": 0.5, "film's_bonds_changed": {"broken": {"Si–O": 1}}, "neighbours_Å": "O 2.10, Si 2.17, O 2.54", "guest's_Bader_charge_e": -0.7, "cell's_moment_μB": 1.0, "guest's_Hirshfeld_moment_μB": 0.69, "highest_filled_level": {"over_the_film's_valence_edge_eV": 4.89, "share_on_the_guest": 0.6}, "lowest_empty_level": {"over_the_film's_valence_edge_eV": 6.67, "share_on_the_guest": 0.6}, "atoms_within_3.6_Å_of_the_guest_xyz": "O 1.65 1.04 -0.79; Si 0.55 -1.79 -1.10; O -1.23 1.38 1.73; Si -0.08 1.20 2.90; O -0.70 -2.27 -2.08; O 0.88 -3.09 -0.13; O 1.35 1.76 2.40; O 1.83 -1.71 -2.16; O -1.44 2.65 -1.38; O -3.32 0.10 0.64; Si 2.24 2.49 -0.83; Si -2.82 1.45 1.40; O -0.05 -0.32 3.47; O -1.07 0.12 -3.37"}, "cell 2": {"from_its_crystal_eV": 5.24, "charge_correction_in_that_eV": 0.5, "film's_bonds_changed": {"broken": {"Si–O": 1}}, "neighbours_Å": "Si 2.15, O 2.19, O 2.50", "guest's_Bader_charge_e": -0.78, "cell's_moment_μB": 1.0, "guest's_Hirshfeld_moment_μB": 0.71, "highest_filled_level": {"over_the_film's_valence_edge_eV": 4.76, "share_on_the_guest": 0.62}, "lowest_empty_level": {"over_the_film's_valence_edge_eV": 6.59, "share_on_the_guest": 0.63}, "atoms_within_3.6_Å_of_the_guest_xyz": "Si 0.30 -0.72 2.00; O 0.76 -1.93 -0.68; O -0.50 -0.34 -2.43; Si -0.31 -1.91 -1.84; O 1.32 1.62 -2.28; O -1.11 -0.89 2.89; O 0.96 -2.24 2.13; O 1.37 0.13 2.93; Si 0.63 0.49 -3.23; O -2.01 -2.56 1.01; O 1.43 3.14 -0.11; O -1.81 -2.49 -1.66"}}}, "0": {"mean_from_its_crystal_eV": {"r²SCAN": 3.37, "r²SCAN+rVV10": 3.44, "PBEsol": 3.5}, "mean_from_the_free_atom_eV": {"r²SCAN": -2.3, "r²SCAN+rVV10": -2.67, "PBEsol": -2.91, "HSE06": -1.59, "DD-PBE0": -1.08}, "r²SCAN_lowest_sites": {"cell 1": {"from_its_crystal_eV": 3.59, "film's_bonds_changed": {"broken": {"Si–O": 1}}, "neighbours_Å": "O 1.91, O 2.14, Si 2.23", "guest's_Bader_charge_e": -0.21, "cell's_moment_μB": 0, "highest_filled_level": {"over_the_film's_valence_edge_eV": 2.23, "share_on_the_guest": 0.6}, "lowest_empty_level": {"over_the_film's_valence_edge_eV": 5.82, "share_on_the_guest": 0.42}, "atoms_within_3.6_Å_of_the_guest_xyz": "O -1.77 0.57 -0.40; O 1.89 -0.96 0.29; Si 0.92 2.02 0.29; O -1.79 -1.81 0.84; Si 2.81 0.18 -0.51; Si 1.81 -1.46 1.88; O 2.53 1.62 0.23; Si -2.31 1.98 -0.89; O 0.50 -2.39 2.05; O 2.47 0.25 -2.08; O 0.62 3.05 -0.95; O 0.54 2.78 1.67; O 1.81 -0.15 2.77; Si -0.90 -2.99 1.52"}, "cell 2": {"from_its_crystal_eV": 3.14, "film's_bonds_changed": {"broken": {"Si–O": 1}}, "neighbours_Å": "O 1.94, O 2.17, Si 2.21", "guest's_Bader_charge_e": -0.2, "cell's_moment_μB": 0, "highest_filled_level": {"over_the_film's_valence_edge_eV": 2.44, "share_on_the_guest": 0.66}, "lowest_empty_level": {"over_the_film's_valence_edge_eV": 5.87, "share_on_the_guest": 0.42}, "atoms_within_3.6_Å_of_the_guest_xyz": "O -0.65 -1.18 -1.40; O 0.69 1.39 1.52; Si 2.10 -0.69 -0.12; O 2.78 -0.24 1.29; O 2.85 0.08 -1.32; O 0.47 -2.77 1.48; Si 2.35 1.22 1.79; O -0.25 3.20 -0.10; O 0.33 1.97 -2.52; Si -0.01 2.90 1.47; Si -0.03 -1.73 -2.76; O 2.33 -2.29 -0.24; O -2.72 1.71 0.67; Si -0.69 2.87 -1.65; O -2.12 2.12 -1.79"}}}, "+1": {"mean_from_its_crystal_eV": {"r²SCAN": 4.57, "r²SCAN+rVV10": 4.58, "PBEsol": 5.02}, "mean_from_the_free_atom_eV": {"r²SCAN": -1.09, "r²SCAN+rVV10": -1.53, "PBEsol": -1.4, "HSE06": -0.88, "DD-PBE0": -1.29}, "r²SCAN_lowest_sites": {"cell 1": {"from_its_crystal_eV": 4.63, "charge_correction_in_that_eV": 0.4, "film's_bonds_changed": "none", "neighbours_Å": "O 2.05, O 2.07", "guest's_Bader_charge_e": 0.56, "cell's_moment_μB": 1.0, "guest's_Hirshfeld_moment_μB": 0.83, "highest_filled_level": {"over_the_film's_valence_edge_eV": 0.65, "share_on_the_guest": 0.86}, "lowest_empty_level": {"over_the_film's_valence_edge_eV": 1.8, "share_on_the_guest": 0.78}, "atoms_within_3.6_Å_of_the_guest_xyz": "O 0.89 -1.84 0.16; O -1.12 1.73 -0.21; O -1.86 -1.27 1.66; O 1.60 0.55 -2.41; O -2.88 -0.23 -0.61; Si -2.59 -1.59 0.21; Si -2.77 1.29 -0.15; Si 2.54 -1.65 0.50; O -1.60 -2.54 -0.64; Si -0.09 -3.09 -0.45; O 1.05 2.88 0.82; Si -0.53 3.10 0.58; O 3.13 -0.67 -0.64; O 2.72 -1.01 1.97"}, "cell 2": {"from_its_crystal_eV": 4.52, "charge_correction_in_that_eV": 0.38, "film's_bonds_changed": "none", "neighbours_Å": "O 2.08, O 2.10", "guest's_Bader_charge_e": 0.59, "cell's_moment_μB": 1.0, "guest's_Hirshfeld_moment_μB": 0.88, "highest_filled_level": {"over_the_film's_valence_edge_eV": 0.53, "share_on_the_guest": 0.89}, "lowest_empty_level": {"over_the_film's_valence_edge_eV": 1.6, "share_on_the_guest": 0.83}, "atoms_within_3.6_Å_of_the_guest_xyz": "O -0.35 -1.63 1.24; O 0.17 1.72 -1.19; O 2.41 -1.23 -0.90; Si 0.65 2.98 -0.20; Si -1.45 -2.70 0.50; O 1.87 2.45 0.64; O -1.43 -2.72 -1.12; Si -0.07 -1.62 2.93; O -0.19 0.38 -3.33; O -1.77 1.85 2.23; Si 0.10 1.88 -2.88; O -0.81 -0.30 3.43"}}}, "+2": {"mean_from_its_crystal_eV": {"r²SCAN": 7.0, "r²SCAN+rVV10": 6.93, "PBEsol": 6.94}, "mean_from_the_free_atom_eV": {"r²SCAN": 1.33, "r²SCAN+rVV10": 0.82, "PBEsol": 0.53, "HSE06": 1.23, "DD-PBE0": 0.61}, "r²SCAN_lowest_sites": {"cell 1": {"from_its_crystal_eV": 7.06, "charge_correction_in_that_eV": 1.73, "film's_bonds_changed": "none", "neighbours_Å": "O 2.01, O 2.01, O 2.08, O 2.12", "guest's_Bader_charge_e": 0.95, "cell's_moment_μB": 0, "lowest_empty_level": {"over_the_film's_valence_edge_eV": 1.08, "share_on_the_guest": 0.59}, "atoms_within_3.6_Å_of_the_guest_xyz": "O 1.64 -1.00 -0.60; O 0.93 0.99 1.48; O -0.99 -1.13 -1.43; O -1.54 0.73 1.27; Si -0.46 1.62 2.22; Si -1.46 -2.39 -0.40; O -0.06 -2.89 0.28; Si 1.53 -2.57 0.14; O -2.46 -1.68 0.63; O 2.93 1.26 -0.19; Si 3.05 -0.12 -1.01; Si -2.84 -0.36 1.50; Si 2.43 1.79 1.23; Si -0.35 -1.59 -2.95; O 0.67 -0.46 -3.33"}, "cell 2": {"from_its_crystal_eV": 6.93, "charge_correction_in_that_eV": 1.63, "film's_bonds_changed": "none", "neighbours_Å": "O 2.04, O 2.09, O 2.12, O 2.13", "guest's_Bader_charge_e": 1.0, "cell's_moment_μB": 0, "lowest_empty_level": {"over_the_film's_valence_edge_eV": 0.66, "share_on_the_guest": 0.61}, "atoms_within_3.6_Å_of_the_guest_xyz": "O -1.43 -1.13 -0.91; O -1.38 1.12 1.11; O 1.06 1.64 0.83; O 1.46 -1.35 -0.77; Si -0.34 2.41 1.40; O 2.65 -0.50 1.48; O -2.56 -1.20 1.42; Si -1.49 -1.03 -2.63; Si -2.52 -2.00 0.05; Si 2.91 -1.37 0.12; Si -2.41 0.18 2.17; O -0.02 -1.55 -2.99; Si 1.21 -2.26 -2.21; O -1.71 0.49 -3.08; Si 2.47 2.56 0.48"}}}}, "run_times": ["the guest's starting places, by geometry alone, 2 runs: 8 to 9 s each on 4 vCPUs (AMD EPYC 9755).", "relaxations with a learned potential, and not DFT, 16 runs (109 atoms): 4 to 18 s each on one shared H100.", "relaxations at each charge, in r²SCAN at the searches' cutoff, in our DFT code, 2 runs (109 atoms): 144 to 153 s each on one H100.", "single points in r²SCAN, then r²SCAN+rVV10, then PBEsol, with the search for lower states, in our DFT code, 10 runs (108 to 109 atoms): 68 to 390 s each on 8 vCPUs (AMD EPYC, AMD EPYC 9755, Intel Xeon).", "single points in HSE06, then DD-PBE0, with the search for lower states, in our DFT code, 2 runs (108 atoms): 13 to 14 s each on one H200.", "single points in HSE06, then DD-PBE0, with the search for lower states, in our DFT code, 8 runs (109 atoms): 28 to 48 s each on one H100.", "relaxations of the film with the guest taken out, in r²SCAN at the searches' cutoff, in our DFT code, 2 runs (108 atoms): 237 to 338 s each on 4 vCPUs (AMD EPYC 9755).", "the free atom in r²SCAN, in our DFT code (1 atoms): 597 s on 8 vCPUs (Intel Xeon).", "the free atom in r²SCAN+rVV10, in our DFT code (1 atoms): 1,055 s on 8 vCPUs (Intel Xeon).", "the free atom in PBEsol, in our DFT code (1 atoms): 42 s on 8 vCPUs (AMD EPYC).", "the free atom in HSE06, in our DFT code (1 atoms): 280 s on 8 vCPUs (Intel Xeon).", "the free atom in DD-PBE0, in our DFT code (1 atoms): 224 s on 8 vCPUs (AMD EPYC 9755).", "the guest's own crystal, relaxed in r²SCAN, in our DFT code (1 atoms): 18 s on 8 vCPUs (Intel Xeon).", "the guest's own crystal, relaxed in r²SCAN+rVV10, in our DFT code (1 atoms): 19 s on 8 vCPUs (Intel Xeon).", "the guest's own crystal, relaxed in PBEsol, in our DFT code (1 atoms): 13 s on 8 vCPUs (Intel Xeon)."]}